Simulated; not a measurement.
{"formula": "AuSb3", "space_group": "Cmmm", "property": "electric field gradients and quadrupole couplings", "method": {"name": "r²SCAN+rVV10", "program": "dft", "known_error": "These runs use's own PAW data, which differ from the ground state's."}, "notes": ["The gradients are for atoms at rest. Vzz is the tensor's principal value of largest size. A coupling is the size of eQVzz/h, for the isotope's tabulated quadrupole moment Q (Stone, IAEA, INDC(NDS)-0833, 2021). A site's number counts its element's sites in the structure's order.", "Spin–orbit coupling is left out, which can move the gradients at and beside Au and Sb. In our tests it moved some heavy elements' by next to nothing, and Bi's in Bi₂Se₃ by over half."], "caution": "Some of these results are doubtful; see the notes after them.", "structure": {"cell": {"a": 5.881, "b": 8.298, "c": 4.166}, "sites": [["Au", "2a", 0, 0, 0], ["Sb", "2b", 0.5, 0, 0], ["Sb", "4j", 0, 0.2274, 0.5]], "relaxed_in": "r²SCAN+rVV10", "starting_structure": "a calculated one from the Alexandria database"}, "values": {"sites": {"Au": {"Vzz_1e21_V_per_m2": -4.08, "asymmetry": 0.91, "Vzz_axis": "along c", "isotope": "197Au", "quadrupole_coupling_size_MHz": 54.0, "highest_NQR_line_MHz": 30.5}, "Sb1": {"Vzz_1e21_V_per_m2": -1.83, "asymmetry": 0.86, "isotope": "121Sb", "quadrupole_coupling_size_MHz": 24.0, "highest_NQR_line_MHz": 6.5}, "Sb2": {"Vzz_1e21_V_per_m2": -3.36, "asymmetry": 0.33, "isotope": "121Sb", "quadrupole_coupling_size_MHz": 44.2, "highest_NQR_line_MHz": 13.0}}}, "ground_state": {"method": "r²SCAN+rVV10", "program": "dft", "energy_above_hull_meV_per_atom": 51, "magnetic_order": "none"}, "notes_on_the_results": {"notes": ["By Löwdin's projections in the DFT code, Au's d orbitals hold 9.61 electrons, and dxy + dx²−y² − (dxz + dyz)/2 − dz² is +0.03, with z along the axis of Vzz. These counts move charge from anions to cations, so they compare only between sites with like neighbours, and to about 0.03 electron. A positive imbalance makes Vzz more positive, but uneven p orbitals, which aren't counted, often outweigh it.", "The gradient at Au is less sure than the known error says. Those of linear gold(I) were 11 to 38% too small, and those of square-planar gold(III) up to 1.9 mm/s off, most of all where the measured one is near zero.", "At Sb1 and Sb2, a coarser mesh of k-points may change the gradient by up to a quarter, or by 0.04 × 10²¹ V/m² where it is small.", "Where the asymmetry is near 1, Vzz's sign and axis say little.", "The remaining notes are on the crystal's structure and ground state.", "Another structure of this formula, one from Alexandria in space group R-3m, lies 9 meV per atom below the crystal."]}, "run_times": {"this_property": ["r²SCAN+rVV10 single point with electric field gradients (4 atoms, 10,108 k-points): 96 s on 4 vCPUs (Intel Xeon).", "r²SCAN+rVV10 single point with electric field gradients on a coarser k-mesh as a check (4 atoms, 3,920 k-points): 43 s on 4 vCPUs (Intel Xeon).", "r²SCAN+rVV10 single point (4 atoms, 2,112 k-points): 11 s on 16 vCPUs (Intel Xeon).", "Together these used 12 vCPU-minutes."]}}